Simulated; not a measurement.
{"material": "amorphous Si₀.₇La₀.₃O₁.₈₅ on monolayer WS₂", "family": "amorphous insulators on monolayer channels", "design": {"channel": "WS2", "host": "Si", "guest": "La", "share": 0.3, "nitrogen": 0}, "what": "one periodic stack of amorphous Si₀.₇La₀.₃O₁.₈₅ and monolayer WS₂, with two interfaces", "formula": "La12W12H8O78S24Si28", "method": "A stack is periodic, with one perfect trigonal prismatic sheet of 12 formula units between the two faces of a film of the insulator. The film was melted and quenched alone by the learned potential PET-MAD, with every mass set to 25 u, and four hydrogens on each face, which extra anions balance (two H₂O in an oxide). Restraints kept it within 21 Å, the anions apart, and each hydrogen on an anion near its face. That potential, with D3's dispersion, laid the sheet on the film and set the stack's height. Then r²SCAN+rVV10 relaxed its atoms for up to about eight steps at Γ, and r²SCAN at one other k-point lined up the sheet and the film's middle by the potentials at their atoms. The insulator's edges are medians over 6 cells of the glass alone, which PET-MAD quenched and r²SCAN relaxed. They are from PBE0 with 1/ε∞ of exact exchange, in one snapshot of PET-MAD's zero-point and 300 K vibrations. The sheet is cut from the 2H crystal, as r²SCAN+rVV10 relaxes that. Its edges are the free sheet's in HSE06, each moved as spin–orbit coupling moves r²SCAN's. The code is our DFT code, but for the crystal, the spin–orbit shifts and the glass's ε∞, which are VASP's.", "check_against_measurements": {"summary": "This method failed its check, against 20 barriers for holes by photoemission on MoS₂ and WS₂ of one or more layers. A change of insulator was 1.31 eV off (root mean square), where 0.5 was allowed and predicting no change gives 1.28. The values were 1.0 eV off, and the worst, one each of TiO₂ and ZnO, 2.5 eV. Three changes of channel on silica were 0.95 eV off, against 0.57. Six conduction edges by internal photoemission were from 0.4 eV too low to 1.4 eV too high. These figures are from before hydrogen was tethered to the anions in the melt. The channel's gap, which the barrier for electrons subtracts, is unchecked, as are the density, the permittivity and the bonds.", "properties": {}}, "caveats": ["The barriers rest on the dipoles of the film's faces, which the potential and the assumed amount of hydrogen set, and the standard errors leave that out. The potential feels no long-range field, and nothing keeps a film unpolarised. So a stack's barriers are for the film's middle, between faces whose own can differ by 2 eV. An insulator that is grown on a sheet may meet it quite differently, and its screening of the sheet's gap isn't included.", "A stack has a gap if r²SCAN gives it over 0.3 eV at its one k-point. The others are averaged in, and the mean is unsound if they are the majority.", "By our own rule, a cell is partly crystallised if its cations' strongest Bragg peak is over half a perfect crystal's. Glassy ones have 0.15 to 0.4 of it, and some lie between.", "The hybrid's gaps of these glasses can miss those of real films by about 2 eV either way. Silica's is 9.9 eV against a measured 8.9 (Afanas'ev and Stesmans, 2000).", "The quick quench leaves defects in some films, such as molecules of water, or silicon with under four anions."], "against_photoemission": "This very pair wasn't compared. In the check's SiO₂ on monolayer WS₂, the barrier for holes is 0.97 eV above one group's measured value. In the check's SiO₂ on multilayer WS₂, the insulator's conduction edge over the channel's valence edge is 0.59 eV above one group's measured value, and the barrier for holes is 0.85 eV above one group's measured value. This design may miss by another amount.", "this_stack": {"electron_barrier_ev": 2.786, "hole_barrier_ev": 3.027, "r2scan_gap_at_one_k_point_ev": 2.431}, "mean_of_all_stacks": {"electron_barrier_ev": 2.603, "hole_barrier_ev": 3.208, "percent_with_a_gap": 100.0}, "partly_crystallised": false, "strongest_bragg_peak_of_the_cations": 0.156, "closest_pair_across_without_hydrogen": {"atoms": "S–O", "angstrom": 3.04}, "hydrogens_on_no_anion": 0, "oxygens_with_two_or_more_hydrogens": 0, "silicons_with_under_four_anions": 1, "quench_ps": 13.8, "structure_from_learned_potential": {"lattice_angstrom": [[10.97, 0.0, 0.0], [-5.485, 9.5, 0.0], [0.0, 0.0, 26.171]], "sites_fractional": [["W", 0.1559, 0.6604, 0.0565], ["S", 0.8232, 0.328, 0.996], ["S", 0.8223, 0.327, 0.1156], ["W", 0.3238, 0.9962, 0.0559], ["S", 0.9897, 0.6618, 0.9971], ["S", 0.9898, 0.661, 0.116], ["W", 0.1569, 0.1615, 0.0561], ["S", 0.8238, 0.8269, 0.9963], ["S", 0.8223, 0.8276, 0.1157], ["W", 0.3239, 0.4944, 0.0561], ["S", 0.9902, 0.1613, 0.9964], ["S", 0.9895, 0.1609, 0.1155], ["W", 0.4913, 0.827, 0.0558], ["S", 0.1566, 0.4943, 0.9969], ["S", 0.1566, 0.4944, 0.1158], ["W", 0.4901, 0.3281, 0.0558], ["S", 0.1555, 0.9937, 0.9969], ["S", 0.1577, 0.9957, 0.1157], ["W", 0.6564, 0.6602, 0.0561], ["S", 0.323, 0.3275, 0.9961], ["S", 0.3234, 0.3279, 0.1159], ["W", 0.8234, 0.9937, 0.0558], ["S", 0.4903, 0.6606, 0.9961], ["S", 0.4902, 0.6613, 0.1158], ["W", 0.6566, 0.1613, 0.0556], ["S", 0.3232, 0.8278, 0.9974], ["S", 0.3244, 0.829, 0.1153], ["W", 0.8225, 0.4939, 0.0562], ["S", 0.4899, 0.1617, 0.9959], ["S", 0.4904, 0.1618, 0.1153], ["W", 0.9895, 0.8279, 0.0565], ["S", 0.657, 0.4944, 0.9961], ["S", 0.6563, 0.4939, 0.116], ["W", 0.9892, 0.3277, 0.0561], ["S", 0.6573, 0.994, 0.9963], ["S", 0.6569, 0.9944, 0.115], ["O", 0.7462, 0.7238, 0.6913], ["O", 0.4183, 0.9936, 0.5486], ["O", 0.1238, 0.0785, 0.7955], ["O", 0.0396, 0.5269, 0.73], ["O", 0.1655, 0.7363, 0.4097], ["Si", 0.2371, 0.2089, 0.586], ["Si", 0.3835, 0.4689, 0.2981], ["La", 0.0249, 0.3207, 0.3284], ["O", 0.2525, 0.9591, 0.4694], ["Si", 0.8481, 0.6787, 0.5714], ["O", 0.9398, 0.8516, 0.3134], ["La", 0.3092, 0.8575, 0.8781], ["O", 0.6237, 0.1216, 0.2138], ["O", 0.8328, 0.2428, 0.2825], ["O", 0.4319, 0.5941, 0.6404], ["Si", 0.2096, 0.1218, 0.8491], ["O", 0.6349, 0.4065, 0.4262], ["O", 0.8708, 0.2749, 0.8571], ["La", 0.608, 0.2115, 0.8303], ["O", 0.4994, 0.4582, 0.2641], ["O", 0.1155, 0.6215, 0.8904], ["O", 0.7929, 0.3448, 0.481], ["O", 0.7727, 0.8751, 0.2468], ["Si", 0.9253, 0.9939, 0.5853], ["O", 0.6401, 0.903, 0.7005], ["O", 0.7721, 0.3083, 0.7649], ["O", 0.2335, 0.9437, 0.7114], ["O", 0.7624, 0.908, 0.4666], ["Si", 0.2185, 0.4554, 0.527], ["O", 0.6837, 0.5018, 0.3348], ["O", 0.4274, 0.5531, 0.3493], ["O", 0.903, 0.1929, 0.4533], ["O", 0.3888, 0.508, 0.827], ["O", 0.4667, 0.7578, 0.8714], ["Si", 0.031, 0.3896, 0.7033], ["Si", 0.7779, 0.8833, 0.6885], ["O", 0.3741, 0.9916, 0.3791], ["O", 0.8683, 0.6397, 0.5137], ["O", 0.368, 0.2616, 0.8372], ["Si", 0.2776, 0.5844, 0.6358], ["Si", 0.6798, 0.2127, 0.2663], ["La", 0.916, 0.1187, 0.8026], ["O", 0.0611, 0.4165, 0.5098], ["Si", 0.2935, 0.9052, 0.7625], ["O", 0.5457, 0.736, 0.7773], ["O", 0.8135, 0.945, 0.6302], ["O", 0.4679, 0.8117, 0.4917], ["O", 0.1561, 0.4369, 0.6606], ["O", 0.0535, 0.5549, 0.3286], ["Si", 0.5694, 0.8853, 0.7575], ["O", 0.5672, 0.1257, 0.3118], ["O", 0.9514, 0.6902, 0.6161], ["O", 0.7432, 0.4637, 0.8578], ["O", 0.2232, 0.0139, 0.8851], ["O", 0.9097, 0.9849, 0.7246], ["O", 0.5527, 0.8824, 0.5854], ["O", 0.0093, 0.4483, 0.4158], ["Si", 0.7179, 0.5695, 0.8222], ["O", 0.05, 0.2863, 0.7434], ["La", 0.9653, 0.6892, 0.7012], ["Si", 0.7437, 0.3073, 0.7033], ["O", 0.8587, 0.6494, 0.7877], ["O", 0.6725, 0.0699, 0.5099], ["O", 0.5005, 0.2012, 0.4859], ["O", 0.9002, 0.8525, 0.556], ["Si", 0.0337, 0.5916, 0.3845], ["Si", 0.8086, 0.0593, 0.4909], ["O", 0.6356, 0.1685, 0.4083], ["O", 0.229, 0.394, 0.2788], ["La", 0.4464, 0.9555, 0.6516], ["O", 0.109, 0.9388, 0.39], ["Si", 0.726, 0.5454, 0.3927], ["Si", 0.0676, 0.0002, 0.3371], ["Si", 0.5404, 0.0471, 0.366], ["O", 0.5664, 0.9171, 0.3699], ["Si", 0.2319, 0.9064, 0.4098], ["La", 0.9155, 0.8154, 0.4608], ["O", 0.9075, 0.0863, 0.5413], ["O", 0.3394, 0.265, 0.6342], ["O", 0.2742, 0.7216, 0.6524], ["O", 0.5473, 0.0477, 0.8957], ["Si", 0.9407, 0.3534, 0.4669], ["Si", 0.4129, 0.3922, 0.7975], ["O", 0.7045, 0.6707, 0.4142], ["O", 0.2051, 0.0712, 0.3002], ["O", 0.3857, 0.0308, 0.8018], ["O", 0.4195, 0.8727, 0.7406], ["Si", 0.5275, 0.938, 0.5316], ["O", 0.6712, 0.3552, 0.2537], ["Si", 0.8702, 0.8033, 0.2567], ["O", 0.3503, 0.5241, 0.4886], ["O", 0.0824, 0.0881, 0.6105], ["La", 0.5163, 0.7248, 0.4161], ["O", 0.2615, 0.5728, 0.5724], ["Si", 0.362, 0.0728, 0.5105], ["O", 0.1783, 0.7716, 0.7945], ["Si", 0.66, 0.4863, 0.2743], ["O", 0.8768, 0.3019, 0.6756], ["O", 0.5825, 0.4607, 0.7845], ["O", 0.7516, 0.4568, 0.6887], ["O", 0.5945, 0.1765, 0.685], ["O", 0.1061, 0.1786, 0.8763], ["O", 0.6589, 0.6651, 0.85], ["O", 0.0207, 0.1099, 0.3523], ["La", 0.1675, 0.1381, 0.709], ["Si", 0.6421, 0.2766, 0.4513], ["La", 0.5252, 0.6661, 0.5567], ["O", 0.8972, 0.61, 0.3996], ["O", 0.6814, 0.5997, 0.5877], ["O", 0.7719, 0.6341, 0.2485], ["La", 0.9755, 0.5218, 0.8182], ["O", 0.6666, 0.014, 0.7943], ["Si", 0.5143, 0.6728, 0.836], ["O", 0.3516, 0.347, 0.7407], ["O", 0.2736, 0.1218, 0.5444], ["O", 0.212, 0.319, 0.5542], ["La", 0.557, 0.4866, 0.678], ["O", 0.0025, 0.8566, 0.2177], ["H", 0.6534, 0.0543, 0.2072], ["H", 0.7822, 0.9424, 0.2724], ["H", 0.9926, 0.7933, 0.1903], ["H", 0.2169, 0.0138, 0.2752], ["H", 0.109, 0.5704, 0.9213], ["H", 0.8817, 0.2755, 0.8937], ["H", 0.112, 0.1951, 0.9126], ["H", 0.5928, 0.9917, 0.8962]]}, "structure_after_r2scan": {"lattice_angstrom": [[10.97, 0.0, 0.0], [-5.485, 9.5, 0.0], [0.0, 0.0, 26.171]], "sites_fractional": [["W", 0.1355, 0.629, 0.0566], ["S", 0.8028, 0.296, 0.9963], ["S", 0.8023, 0.2959, 0.1164], ["W", 0.3034, 0.9641, 0.0562], ["S", 0.9691, 0.6298, 0.9966], ["S", 0.9694, 0.629, 0.1168], ["W", 0.1363, 0.1295, 0.0568], ["S", 0.8032, 0.7959, 0.9965], ["S", 0.8015, 0.7951, 0.1164], ["W", 0.3035, 0.4631, 0.0567], ["S", 0.9692, 0.1292, 0.9968], ["S", 0.9695, 0.1292, 0.1168], ["W", 0.4707, 0.7954, 0.0564], ["S", 0.1361, 0.4619, 0.997], ["S", 0.1361, 0.4628, 0.1166], ["W", 0.4697, 0.2961, 0.0564], ["S", 0.135, 0.9625, 0.9968], ["S", 0.1381, 0.9636, 0.1163], ["W", 0.6359, 0.6289, 0.0563], ["S", 0.3027, 0.2961, 0.9965], ["S", 0.3034, 0.2963, 0.1166], ["W", 0.8031, 0.9622, 0.0567], ["S", 0.4697, 0.6287, 0.9962], ["S", 0.47, 0.6294, 0.1167], ["W", 0.6359, 0.1292, 0.0563], ["S", 0.3033, 0.7959, 0.9971], ["S", 0.3035, 0.7966, 0.116], ["W", 0.8028, 0.4628, 0.0565], ["S", 0.4697, 0.1305, 0.9963], ["S", 0.4696, 0.1297, 0.1163], ["W", 0.9695, 0.7961, 0.0568], ["S", 0.6364, 0.4628, 0.9963], ["S", 0.6361, 0.4626, 0.1165], ["W", 0.969, 0.2958, 0.0568], ["S", 0.6374, 0.9623, 0.9967], ["S", 0.6363, 0.9623, 0.1163], ["O", 0.7526, 0.7313, 0.6908], ["O", 0.4231, 0.9992, 0.5472], ["O", 0.1324, 0.085, 0.7954], ["O", 0.048, 0.5355, 0.7301], ["O", 0.1694, 0.7459, 0.4089], ["Si", 0.2423, 0.2167, 0.5855], ["Si", 0.3887, 0.4834, 0.2979], ["La", 0.0255, 0.3276, 0.3282], ["O", 0.2548, 0.9675, 0.4689], ["Si", 0.8582, 0.6902, 0.5713], ["O", 0.9263, 0.8577, 0.3177], ["La", 0.3164, 0.8655, 0.8771], ["O", 0.6248, 0.1274, 0.2144], ["O", 0.8311, 0.2518, 0.2834], ["O", 0.4412, 0.6002, 0.6395], ["Si", 0.2187, 0.1303, 0.8489], ["O", 0.6418, 0.4193, 0.4284], ["O", 0.8823, 0.2843, 0.8567], ["La", 0.6179, 0.2199, 0.8304], ["O", 0.5019, 0.467, 0.2646], ["O", 0.1348, 0.6227, 0.8893], ["O", 0.7994, 0.3546, 0.4818], ["O", 0.7414, 0.8703, 0.2559], ["Si", 0.9293, 0.0029, 0.5849], ["O", 0.6486, 0.9115, 0.7012], ["O", 0.7824, 0.3179, 0.7653], ["O", 0.2437, 0.955, 0.711], ["O", 0.7724, 0.9203, 0.4648], ["Si", 0.2262, 0.4646, 0.5268], ["O", 0.6834, 0.5025, 0.3353], ["O", 0.4389, 0.5797, 0.346], ["O", 0.9105, 0.2045, 0.453], ["O", 0.397, 0.5146, 0.8275], ["O", 0.4749, 0.765, 0.8729], ["Si", 0.0401, 0.3984, 0.7036], ["Si", 0.7857, 0.8914, 0.6884], ["O", 0.3854, 0.9986, 0.3813], ["O", 0.8843, 0.6533, 0.5137], ["O", 0.3778, 0.269, 0.837], ["Si", 0.2875, 0.5923, 0.6359], ["Si", 0.6803, 0.2242, 0.2657], ["La", 0.9249, 0.1269, 0.8023], ["O", 0.0699, 0.4283, 0.5091], ["Si", 0.3025, 0.9154, 0.7621], ["O", 0.5514, 0.7436, 0.7783], ["O", 0.8187, 0.9539, 0.6301], ["O", 0.4737, 0.8214, 0.4886], ["O", 0.1649, 0.4453, 0.6607], ["O", 0.0589, 0.5633, 0.328], ["Si", 0.5771, 0.8932, 0.7581], ["O", 0.5659, 0.1445, 0.3113], ["O", 0.9626, 0.7082, 0.6164], ["O", 0.7521, 0.4725, 0.8584], ["O", 0.2298, 0.0223, 0.8859], ["O", 0.9192, 0.9921, 0.7239], ["O", 0.5608, 0.8889, 0.5829], ["O", 0.0139, 0.4585, 0.4156], ["Si", 0.7261, 0.5779, 0.8227], ["O", 0.0601, 0.2954, 0.7436], ["La", 0.9738, 0.6997, 0.7021], ["Si", 0.7534, 0.3167, 0.7036], ["O", 0.867, 0.6598, 0.7884], ["O", 0.6769, 0.0779, 0.5078], ["O", 0.5055, 0.2066, 0.4846], ["O", 0.9018, 0.8613, 0.5549], ["Si", 0.0387, 0.601, 0.3838], ["Si", 0.8154, 0.0701, 0.4901], ["O", 0.6474, 0.1857, 0.4065], ["O", 0.2328, 0.3996, 0.2808], ["La", 0.4593, 0.9643, 0.6515], ["O", 0.1171, 0.9497, 0.3888], ["Si", 0.7305, 0.5537, 0.3926], ["Si", 0.0674, 0.0044, 0.3366], ["Si", 0.5508, 0.0646, 0.3645], ["O", 0.5878, 0.9411, 0.3646], ["Si", 0.2388, 0.9163, 0.4092], ["La", 0.9254, 0.8248, 0.4605], ["O", 0.9114, 0.0963, 0.5412], ["O", 0.3453, 0.2729, 0.6335], ["O", 0.2876, 0.7311, 0.6529], ["O", 0.5555, 0.0535, 0.896], ["Si", 0.9475, 0.3646, 0.4671], ["Si", 0.4222, 0.4002, 0.7975], ["O", 0.7108, 0.6806, 0.4135], ["O", 0.1963, 0.0495, 0.2969], ["O", 0.3935, 0.0396, 0.8022], ["O", 0.4287, 0.883, 0.7408], ["Si", 0.5328, 0.9447, 0.5298], ["O", 0.6761, 0.3679, 0.2509], ["Si", 0.853, 0.8139, 0.2617], ["O", 0.3592, 0.5321, 0.489], ["O", 0.0876, 0.0946, 0.6094], ["La", 0.534, 0.7495, 0.413], ["O", 0.2699, 0.5812, 0.5725], ["Si", 0.3669, 0.0799, 0.51], ["O", 0.1857, 0.7814, 0.7937], ["Si", 0.6621, 0.4948, 0.2745], ["O", 0.8859, 0.31, 0.6758], ["O", 0.5917, 0.4689, 0.7847], ["O", 0.7629, 0.4669, 0.6888], ["O", 0.6028, 0.187, 0.6858], ["O", 0.1181, 0.192, 0.8751], ["O", 0.666, 0.672, 0.8508], ["O", 0.0324, 0.1227, 0.352], ["La", 0.1764, 0.1477, 0.7087], ["Si", 0.6494, 0.2873, 0.4515], ["La", 0.5325, 0.6705, 0.5558], ["O", 0.9018, 0.619, 0.398], ["O", 0.6908, 0.6061, 0.5863], ["O", 0.7739, 0.6457, 0.2505], ["La", 0.9834, 0.5298, 0.8186], ["O", 0.6749, 0.0212, 0.7952], ["Si", 0.5213, 0.6797, 0.8369], ["O", 0.3609, 0.3563, 0.7406], ["O", 0.2808, 0.1316, 0.5436], ["O", 0.2157, 0.3258, 0.5538], ["La", 0.5656, 0.4923, 0.6776], ["O", 0.9797, 0.8897, 0.22], ["H", 0.6462, 0.0526, 0.2125], ["H", 0.7285, 0.9148, 0.2856], ["H", 0.9834, 0.8278, 0.1948], ["H", 0.1728, 0.0253, 0.2614], ["H", 0.1533, 0.5661, 0.9129], ["H", 0.8952, 0.2851, 0.8932], ["H", 0.1362, 0.2238, 0.9101], ["H", 0.5983, 0.995, 0.8948]]}, "definitions": "The barrier for holes is the channel's valence edge less the insulator's, and that for electrons is the insulator's conduction edge less the channel's. By our own rule, the glass's valence edge passes over one filled level for every 20 anions, which in oxides usually puts it 0.2 to 0.7 eV under the highest, and with nitrogen can put it further. Its conduction edge passes over up to as many empty levels that are spread over fewer than ten atoms.", "run_times": ["r²SCAN and HSE06 on the channel in our DFT code, 2 runs (3 to 12 atoms): 22 to 28 s each on 16 vCPUs (AMD EPYC, Intel Xeon).", "melt, quench and vibrations of the glass with PET-MAD, 6 runs (114 atoms): 1,766 to 1,977 s each on 4 vCPUs (AMD EPYC).", "r²SCAN relaxation of the glass in our DFT code, 6 runs (114 atoms): 134 to 541 s each on 16 vCPUs (AMD EPYC, Intel Xeon).", "levels of the glass in our DFT code, once with HSE06 and twice with dielectric-dependent PBE0, 6 runs (114 atoms): 305 to 503 s each on 16 vCPUs (AMD EPYC, Intel Xeon).", "melt and quench of the film with PET-MAD, 16 runs (126 atoms): 1,915 to 2,377 s each on 4 vCPUs (AMD EPYC).", "relaxation of the sheet on the film with PET-MAD and D3, 16 runs (162 atoms): 507 to 675 s each on 4 vCPUs (AMD EPYC).", "r²SCAN+rVV10 relaxation of the stack in our DFT code, 16 runs (162 atoms): 67 to 186 s each on 16 vCPUs (AMD EPYC, Intel Xeon)."]}